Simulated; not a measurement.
{"formula": "FeRuP", "space_group": "P4/nmm", "property": "Bader charges", "method": {"name": "r²SCAN, with Bader's analysis of the density", "program": "our DFT code", "known_error": "In our tests on over 100 crystals, our DFT code's and VASP's mean charges of an element differed by 0.01 e in the median, and by about 0.3 e at most, in perchlorates, where our DFT code's match a calculation with all the electrons."}, "notes": ["A Bader charge is not an oxidation state: in a salt it's usually smaller, and in an alloy it also counts how the atoms share the space.", "Our own script averages the atoms' charges, and gives any maximum of the density on a bond between two like atoms of a non-metal or metalloid to those atoms.", "Electrons between the atoms, as in an electride, count as an atom's unless the density has a maximum there.", "The remaining notes are on the crystal's structure and ground state.", "r²SCAN puts the magnetic metals Cr, Fe and Co too low in energy beside many of their compounds, so one that has been made can seem unstable, most of all where that element is among its competing phases.", "In square sheets of Fe in tetrahedra, r²SCAN gives moments that are too large, and often a gap. Real crystals with such sheets are mostly metals, with smaller moments or, as in FeSe and LiFeAs, no magnetic order.", "r²SCAN can give a metal moments that are too large, or that the real one lacks, and can choose the wrong order."], "values": {"mean_charges_e": {"Fe": 0.49, "Ru": 0.1, "P": -0.58}, "mean_basin_volumes_Å3": {"Fe": 9.5, "Ru": 14.2, "P": 13.1}}, "structure": {"origin_choice": 2, "cell": {"a": 3.481, "c": 6.068}, "sites": [["Fe", "2a", 0.75, 0.25, 0], ["Ru", "2c", 0.25, 0.25, 0.3562], ["P", "2c", 0.25, 0.25, 0.7289]], "relaxed_in": "r²SCAN", "starting_structure": "a calculated one from the Alexandria database"}, "ground_state": {"method": "r²SCAN", "program": "our DFT code", "energy_above_hull_meV_per_atom": 14, "magnetic_order": "antiferromagnetic"}, "run_times": {"this_property": ["Our DFT code, r²SCAN single point with Bader charges (12 atoms, 588 k-points, spin-polarised): 21 s on 16 vCPUs (Intel Xeon)."]}}